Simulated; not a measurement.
{"formula": "Ti2Pt2InBi", "space_group": "I-42d", "property": "refractive index and optical absorption", "method": {"name": "r²SCAN by independent particles, moved to HSE06's gap, without excitons, local fields, phonons or spin–orbit coupling", "program": "dft", "known_error": "In our tests on 54 crystals with direct gaps over 1.2 eV, it missed the refractive index measured below the gap by 3% on average, while Abbe numbers were about a quarter too high, and absorption near the edge was often only half the measured."}, "notes": ["If p, d or f levels of Pt and Bi form a band edge, spin–orbit coupling mixes them, which can brighten a weak or forbidden transition, though not one that parity forbids.", "The onsets share the error of HSE06's gap. In our tests on nine compounds of Pd, Pt or Ir without moments, none an oxide, fluoride or chloride, HSE06 missed the measured gap by 0.3 eV on average, either way.", "The remaining notes are on the crystal's structure and ground state.", "In an intermetallic compound, boride, carbide or silicide of a transition metal, the gap in r²SCAN can be too wide as well as too narrow."], "values": {"refractive_index_at_long_wavelengths": 4.43, "electronic_permittivity": 19.6, "refractive_index_at_589_nm": 5.88, "refractive_index_at_589_nm_by_polarisation": {"across c": 5.8, "along c": 6.03}, "birefringence_at_long_wavelengths": 0.019, "birefringence_at_589_nm": 0.233, "abbe_number": null, "onset_of_direct_absorption_at_1_per_μm_eV": 1.48, "onset_above_band_gap_eV": 0.31, "onset_of_direct_absorption_at_10_per_μm_eV": 1.75, "direct_absorption_at_589_nm_per_μm": 73, "efficiency_of_an_ideal_solar_cell_0.5_μm_thick_by_direct_absorption_percent": 24.4}, "structure": {"cell": {"a": 6.258, "c": 12.563}, "sites": [["Ti", "8c", 0, 0, 0.2436], ["Pt", "8d", 0.2442, 0.25, 0.125], ["In", "4a", 0, 0, 0], ["Bi", "4b", 0, 0, 0.5]], "relaxed_in": "r²SCAN", "starting_structure": "a calculated one from the Open Quantum Materials Database"}, "ground_state": {"method": "r²SCAN", "program": "dft", "energy_above_hull_meV_per_atom": 0, "magnetic_order": "none"}, "notes_on_the_results": {"notes": ["Every transition is moved up by 0.30 eV, which makes the least direct gap 1.17 eV, as in HSE06. That is also its band gap.", "The transition across r²SCAN's least direct gap, at Γ, is forbidden or nearly so: its Kane energy 2|p|²/m is under 0.01 eV. The first transition at that point whose mean Kane energy is 1 eV or more lies 0.75 eV higher.", "Direct absorption that is under 1 per μm, but can still matter in a thick piece, begins at the least direct gap of 1.17 eV.", "The polarisations' onsets lie close together: their spread, from where one reaches 1 per μm to where all do, is 0.03 eV.", "Up to 8 eV, the mean ε₂, smoothed, has peaks of 39 at 2.1 eV and 16 at 5.2 eV.", "Light of 589 nm lies above the direct gap, so the index there is the real part of a complex one, which we haven't tested and which can change fast with the wavelength. The mean index doesn't rise from 656 nm to 486, where it is 7.26 and 3.95, so it has no Abbe number.", "Sunlight (AM1.5G) offers 41.5 mA/cm² above the band gap of 1.17 eV, of which a film 500 nm thick on a mirror, with no reflection at its front, absorbs 30.6. With only the radiative loss of a perfect absorber with that gap, a film's efficiency would be 24.4%."]}, "run_times": {"this_property": ["HSE06 single point with band energies (12 atoms, 75 k-points, bands at 4 k-points): 61 s on 16 vCPUs (AMD EPYC).", "r²SCAN single point with independent-particle optics, 2 runs (12 atoms, 147 k-points): 33 s (1 k-point for the optics, 58 empty bands) and 13 min (88 empty bands) on 4 vCPUs (AMD EPYC).", "Together these used 69 vCPU-minutes."]}}